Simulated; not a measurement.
{"formula": "Ce3InC", "space_group": "Pm-3m", "property": "orbital make-up of the electronic states", "method": {"name": "r²SCAN, with Löwdin's projections of the states", "program": "our DFT code", "known_error": "In our tests on 61 crystals, our DFT code and VASP agreed within 0.05 eV on a centre and 1 point on a share nine times in ten, but another choice of orbitals often changes a share by 10 to 60% of itself, and typically moves a centre by 0.1 eV, or by 0.3 for an early metal's d and 0.7 for a metal's p."}, "notes": ["Our DFT code projects the states on free atoms' orbitals, made orthogonal by Löwdin's method, and our own script averages over energy, so counts and shares are approximate.", "A shell's centre is the mean energy of the middle 80% of its filled states, over all its element's atoms, and its marks are the means around their 10% and 90% points. Its count includes its share of the bonds, so a formally empty shell has one too.", "Energies are from the Fermi level, and states are counted down to −12 eV, or −17 for Ce 5d, In 5s, In 5p and C 2p. A shell may have gaps between its marks, so its centre is a mean and needn't be a level. Weight in a distant band can pull a mark far out, and the centre too.", "Densities of states are of both spins, and are converged to about 5%, except beside narrow peaks and in dips. Those at the Fermi level are averaged over about 0.1 eV, so beside a steep edge they take in its tail.", "The rest of the states lies in shells that aren't named, such as most elements' outer s, or in no orbital, as between the atoms. Most metals' empty p shells aren't projected on, so their neighbours' counts and shares take in part of that weight.", "The d shell of Ce is wide enough to take in part of the neighbours' states, so its weight in the filled states and at the Fermi level can be too high.", "These states are calculated without spin–orbit coupling, which would split Ce 4f and In 5p.", "The remaining notes are on the crystal's structure and ground state.", "r²SCAN leaves the 4f electron of trivalent Ce at the Fermi level, which can make an insulator a metal. A partly filled 4f shell has several states in r²SCAN, and a calculation can end in one that is up to 0.1 eV per atom above the lowest.", "r²SCAN can give a metal moments that are too large, or that the real one lacks, and can choose the wrong order."], "caution": "The crystal's structure or ground state is in some doubt; see the notes after the results.", "structure": {"cell": {"a": 5.045}, "sites": [["Ce", "3c", 0, 0.5, 0.5], ["In", "1a", 0, 0, 0], ["C", "1b", 0.5, 0.5, 0.5]], "relaxed_in": "r²SCAN", "starting_structure": "a measured one from the Crystallography Open Database"}, "values": {"filled_shells": {"Ce 5d": {"electrons_per_atom": 2.1, "centre_eV": -1.76, "lower_mark_eV": null, "upper_mark_eV": -0.4}, "Ce 4f": {"electrons_per_atom": 1.1, "centre_eV": -0.55, "lower_mark_eV": -1.7, "upper_mark_eV": -0.2}, "In 5s": {"electrons_per_atom": 1.2, "centre_eV": -5.11, "lower_mark_eV": -5.5, "upper_mark_eV": -4.5}, "In 5p": {"electrons_per_atom": 2.2, "centre_eV": -1.08, "lower_mark_eV": -2.0, "upper_mark_eV": -0.5}, "C 2p": {"electrons_per_atom": 3.0, "centre_eV": -2.07, "lower_mark_eV": -3.2, "upper_mark_eV": -0.9}}, "states_at_the_fermi_level_per_eV_per_atom": 0.96, "mean_states_per_eV_per_atom_in_ranges_from_the_fermi_level": {"−1.5 to 0 eV": 1.31, "−0.3 to 0 eV": 1.01, "0 to 0.3 eV": 1.15, "0 to 1.5 eV": 4.54}, "shares_at_the_fermi_level_percent": {"Ce 4f": 62, "Ce 5d": 30, "In 5p": 5, "C 2p": 1, "the rest": 2}, "states_at_the_fermi_level_per_eV_per_atom_of_its_element": {"Ce 5d": 0.49, "Ce 4f": 0.99, "In 5s": 0.007, "In 5p": 0.23, "C 2p": 0.025}}, "ground_state": {"method": "r²SCAN", "program": "our DFT code", "energy_above_hull_meV_per_atom": 0, "magnetic_order": "ferromagnetic"}, "notes_on_the_results": {"notes": ["Part of Ce 5d lies far down, among the s bands, which pull its lower mark down to −6.2 eV, so that isn't given as a value.", "Within 1.5 eV of the Fermi level the density of states, per eV and atom and averaged over about 0.1 eV, is highest (8.21) at +1.35 eV. Within 1.5 eV of the Fermi level it is lowest (0.78) at −0.10 eV.", "The remaining notes are on the crystal's structure and ground state.", "Learned potentials relaxed some other structures of this formula and put them higher, and DFT didn't calculate them, so one may still be lower."]}, "run_times": {"this_property": ["Our DFT code, r²SCAN single point with density of states (5 atoms, 7×7×7 k-mesh, 13×13×13 k-mesh for the density of states, spin-polarised): 27 s on 4 vCPUs (AMD EPYC)."]}}